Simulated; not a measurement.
{"formula": "C16H9ClO4", "space_group": "P-1", "property": "band gap", "method": {"name": "HSE06, without phonons or spin–orbit coupling, but for the values that name the coupling", "program": "dft", "known_error": ""}, "notes": ["Coordinates of k are in the reciprocal axes of the conventional cell."], "structure": {"cell": {"a": 6.632, "b": 6.973, "c": 13.939, "alpha": 92.87, "beta": 93.61, "gamma": 108.43}, "sites": [["C", "2i", 0.0733, 0.1365, 0.3711], ["C", "2i", 0.0837, 0.2279, 0.4659], ["C", "2i", 0.0817, 0.4078, 0.6493], ["C", "2i", 0.1062, 0.7638, 0.4982], ["C", "2i", 0.1094, 0.6772, 0.4068], ["C", "2i", 0.1161, 0.9334, 0.6819], ["C", "2i", 0.1978, 0.9691, 0.8511], ["C", "2i", 0.2025, 0.3078, 0.921], ["C", "2i", 0.2299, 0.1195, 0.9334], ["C", "2i", 0.2278, 0.4457, -0.0009], ["C", "2i", 0.2743, 0.31, 0.525], ["C", "2i", 0.2734, 0.4013, 0.6153], ["C", "2i", 0.285, 0.0719, 0.0255], ["C", "2i", 0.2799, 0.3939, 0.0901], ["C", "2i", 0.3108, 0.2089, 0.1046], ["C", "2i", 0.3134, 0.9242, 0.6454], ["H", "2i", 0.0817, 0.4817, 0.7196], ["H", "2i", 0.1624, 0.3472, 0.85], ["H", "2i", 0.2161, 0.1194, 0.3428], ["H", "2i", 0.2094, 0.592, 0.9885], ["H", "2i", 0.2601, 0.6766, 0.3813], ["H", "2i", 0.3071, 0.9266, 0.0353], ["H", "2i", 0.357, 0.1729, 0.1756], ["H", "2i", 0.4209, 0.3011, 0.4978], ["H", "2i", 0.421, 0.4675, 0.6603], ["O", "2i", 0.1332, 0.0411, 0.7687], ["O", "2i", 0.2173, 0.803, 0.8526], ["O", "2i", 0.2963, 0.8408, 0.5527], ["O", "2i", 0.4889, 0.9856, 0.6885], ["Cl", "2i", 0.3114, 0.5703, 0.1867]], "relaxed_in": "r²SCAN+rVV10", "starting_structure": "a measured one from the Crystallography Open Database"}, "values": {"band_gap_eV": 3.7, "gap_type": "direct", "valence_top_at": "Γ", "conduction_bottom_at": "Γ", "least_direct_gap_eV": 3.7, "band_gap_with_spin_orbit_eV": 3.7}, "ground_state": {"method": "r²SCAN+rVV10", "program": "dft", "energy_above_hull_meV_per_atom": 265, "band_gap_eV": 2.98, "magnetic_order": "none"}, "notes_on_the_results": {"notes": ["The valence bands are as high at the zone-boundary point k = (0, 0, 0.5), to within 0.01 eV.", "Spin–orbit coupling doesn't change the gap in r²SCAN on this structure, and so is taken not to change HSE06's.", "The remaining notes are on the crystal's structure and ground state.", "Its volume ends 7% smaller than in the measured structure from which it began. The calculation leaves out thermal and zero-point expansion."]}, "run_times": {"this_property": ["HSE06 single point with band energies (60 atoms, 18 k-points, bands at 6 k-points): 64 s on 32 vCPUs (Intel Xeon).", "r²SCAN single point, 2 runs (60 atoms): 16 s (18 k-points) and 49 s (72 k-points) on 16 vCPUs (Intel Xeon).", "r²SCAN single point with band energies, 2 runs (60 atoms, 18 k-points): 13 s (bands at 15 k-points) and 51 s (bands at 78 k-points) on 16 vCPUs (Intel Xeon).", "r²SCAN+SOC single point with band energies (60 atoms, 18 k-points, with a search for the band edges over many further k-points): 40 s on 16 vCPUs (Intel Xeon).", "Together these used 79 vCPU-minutes.", "Of these, the runs added for a study of the band edges with spin–orbit coupling (methods run: r²SCAN, r²SCAN+SOC) used 45 vCPU-minutes.", "A calculation may also rest on runs that weren't added for it."]}}